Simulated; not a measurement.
{"reaction": "[Ti(H₂O)₆]³⁺ + NH₂OH ⇌ [Ti(NH₂OH)(H₂O)₅]³⁺ + H₂O", "what": "Binding of NH₂OH, to give Ti(III) with 1 × hydroxylamine, at a net charge of +3", "ligand": {"name": "hydroxylamine", "as_a_neutral_molecule": "NH₂OH", "SMILES_without_its_movable_protons,_and_with_its_donors_numbered": "[NH2:1][O-:2]"}, "about": "An equilibrium in water at 25 °C and infinite dilution, of the sort that decides what wet etches, cleans and polishes dissolve and keep in solution. A complex here has one central atom, and is given in its lowest form found, with whatever number of bound waters that has. Ions and ligands are crossed to fill series, so many of these species would really precipitate, polymerise or react further, or form too slowly to be seen, and none of that is considered.", "series": ["Binding of NH₂OH, to give M(III) with 1 × hydroxylamine, at a net charge of +3", "Binding of L, with a charge of 0, to give Ti(III) with 1 × L, at a net charge of +3", "Binding of NH₂OH, to give Ti(III) with n × hydroxylamine, at a net charge of +3"], "method": {"solvent": "There are two models of the water, both inside a continuum. The fuller one gives each solute 12 explicit outer waters, beyond any that are bound to its centre. The other has no outer waters. The continuum has no hydrogen bonds, and hydrates small or highly charged ions too weakly, so without outer waters a reaction that neutralises charge is often too favourable by many powers of ten.", "structures": "The learned potential OrbMol-v2, with a cheap continuum and corrections from DFT, searched the number of bound waters, the donors, the protons' places, the shape and the conformation. The lowest forms were then relaxed in B3LYP-D4 by PySCF, in C-PCM water with SMD's radii, with def2-SVP on H to F, def2-TZVP on heavier atoms (less the main groups' f functions), and diffuse functions on N, chalcogens and halogens. They were ranked by their free energy in ωB97M-V, the main method, less 8 kJ/mol for each bound water, which is our estimate of its gain from outer waters. The lowest was given outer waters, as were any close second and any likely form with one or two more bound waters, which may last only among outer ones. The lowest of those was then taken, by that method and the potential's vibrations, or by DFT's own where those were in doubt. It's used in every method. The model with no outer waters uses the form from which that cluster was begun, which needn't be its own lowest. Except under its clusters, a species is described below as it is with no outer waters.", "outer_waters": "The learned potential searched about 250 arrangements of the outer waters on that form, and B3LYP-D4 relaxed the whole of the likeliest cluster in which the solute keeps its protons and ligands. Its vibrations are from one-sided differences of DFT's forces, less the potential's estimate of their anharmonic error. A solute X has the chemical potential of X(H₂O)₁₂, less that of (H₂O)₁₂ at a twelfth of the liquid's concentration. One minimum so stands for the liquid's many arrangements. Bound waters may come off as it relaxes, which leaves more than 12 outer ones, and those further ones are subtracted at water's own chemical potential. The solute's conformation isn't searched again among the waters, so it may keep an inner hydrogen bond that they would really open. A free ligand, or an ion with only water's ligands, usually has the mean of two or three independent searches. Any CCSD(T) value with outer waters is ωB97M-V's, plus what CCSD(T) changes in the reaction without them, in which each proton is for this counted as H₃O⁺ less H₂O. There is none if a species has another form among the waters.", "free_energies": "All methods share the terms for nuclear motion: a rigid rotor with B3LYP-D4's unscaled harmonic vibrations, from differences of its forces, with Grimme's free-rotor entropy for modes under about 100 cm⁻¹. Small imaginary wavenumbers, which waters' nearly free turns often give, count as real. The terms include the spin's multiplicity and the symmetry number, which for a complex and its clusters is that of its donors on the nearest ideal polyhedron, halved if it's chiral and its ligand isn't. A linear complex has the whole molecule's, if that is larger. Other forms, conformers and orbital degeneracy aren't counted. Solutes are at 1 mol/L, and water is the pure liquid.", "stand_ins": "So it searched again, with a closed-shell element standing in for the centre, for the outer waters of [Ti(H₂O)₆]³⁺, and for the outer waters of [Ti(NH₂OH)(H₂O)₅]³⁺. DFT relaxed both results with the real element, and the second was taken if it was clearly lower or a new form.", "energies": "Final energies are single points by PySCF, in the def2-TZVPD basis with density fitting, in SMD's continuum of water at 25 °C, with SMD18's radii for Br and I and at least 2 Å for each metal. Elements past Kr have def2's scalar-relativistic core potentials, and there is no other relativity, no spin–orbit coupling and no counterpoise correction. The second continuum is C-PCM, with 1.2 times the van der Waals radii (1.32 Å for H, and at least 2.4 Å for metals) and no surface tensions. The values in a vacuum are on the same structures. There most ions with two or more negative charges don't bind their last electrons, which only the basis holds in. Open shells are unrestricted. Several fillings of the centre's open shell were tried where its levels lie close.", "water": "With outer waters, a water molecule's chemical potential is the step from (H₂O)₁₂ to (H₂O)₁₃, by the means of about 16 searches of each. Without them, it's that of one molecule in the continuum, at 55.34 mol/L.", "properties": "Charges, spins and Wiberg's bond orders are of ωB97M-V's orbitals in SMD, in intrinsic atomic orbitals that are built on the free atoms' Hartree–Fock orbitals. The frontier levels are that calculation's too, where the lowest empty one is often a diffuse state, and the dipole is about the centre of mass.", "tests": "Of 464 species that were searched again with twice the starts, 13 came out over 14 kJ/mol lower with outer waters, which is 2.5 powers of ten in a constant, and 13 as much higher. The largest fall was 25 kJ/mol. Of 925 searches of outer waters on ions that had several, 1 ended over 25 kJ/mol above their middle one, or the lower of two. Such a stray is left out, but wouldn't be noticed in a complex with a ligand, which nearly always has only one. In 189 reactions with no outer waters, ωB97M-V/def2-QZVPPD was 2.9 kJ/mol from the main method on average (4.2% of their free energies' mean size). In 189 reactions with no outer waters, ωB97M-V by Psi4 was 0.9 kJ/mol from the main method on average (1.3% of their free energies' mean size).", "runs": "The runs below include those on rival forms, whose warnings needn't apply to the forms that are used."}, "results": [{"model": "with 12 outer waters", "equation": "[Ti(H₂O)₆]³⁺ + NH₂OH ⇌ [Ti(NH₂OH)(H₂O)₅]³⁺ + H₂O", "known_error": "Against 553 binding constants that were measured, or follow from measured constants, ωB97M-V's values with 12 outer waters were 2.5 powers of ten off on average (50% of their mean size), with a mean error of +1.8. The other methods' average misses were: PBE0-D3(BJ) 3.3, r²SCAN-D4 2.9, CCSD(T) 2.5 (on 131). Between like-charged cases that differ only in the ion or the ligand, the 2741 changes were off by 67% of their measured mean size, and 92% of the 1754 of a power of ten or more had the right sign. Within one oxidation state, the 2708 changes were off by 67% of their measured mean size, and 92% of the 1736 of a power of ten or more had the right sign. The check of ωB97M-V, whose marks were 2 powers of ten, 50% and 85%, was missed. For the 270 with a ligand that we class, like this one, as binding by one donor, the mean error was +0.3, with a standard deviation of 1.9. Too few have this case's charges or this ion or this ligand to give an error for those.", "scatter": "Independent searches of one solute's outer waters scatter by about 6 kJ/mol, which here is a standard deviation of about 1.4 in the value.", "log₁₀ K of binding": {"ωB97M-V": 3.7, "PBE0-D3(BJ)": 4.2, "r²SCAN-D4": 4.5}, "agreement": "The 3 methods agree in sign, and span 0.8, or 22% of ωB97M-V's value. They share the structures and the model of the water, whose errors aren't in that spread."}, {"model": "with no outer waters", "equation": "[Ti(H₂O)₆]³⁺ + NH₂OH ⇌ [Ti(NH₂OH)(H₂O)₅]³⁺ + H₂O", "known_error": "Against 553 binding constants that were measured, or follow from measured constants, ωB97M-V's values with no outer waters were 9.3 powers of ten off on average (185% of their mean size), with a mean error of +9.3. The other methods' average misses were: PBE0-D3(BJ) 10.0, r²SCAN-D4 10.1, LC-ωPBE-D3(BJ) 10.4, CCSD(T) 9.1 (on 188). Between like-charged cases that differ only in the ion or the ligand, the 2741 changes were off by 121% of their measured mean size, and 93% of the 1754 of a power of ten or more had the right sign. Within one oxidation state, the 2708 changes were off by 120% of their measured mean size, and 93% of the 1736 of a power of ten or more had the right sign. The check of ωB97M-V, whose marks were 2 powers of ten, 50% and 85%, was missed. For the 270 with a ligand that we class, like this one, as binding by one donor, the mean error was +6.9, with a standard deviation of 5.1. Too few have this case's charges or this ion or this ligand to give an error for those.", "log₁₀ K of binding": {"ωB97M-V": 6.0, "PBE0-D3(BJ)": 7.4, "r²SCAN-D4": 7.9, "LC-ωPBE-D3(BJ)": 7.0}, "agreement": "The 4 methods agree in sign, and span 1.9, or 32% of ωB97M-V's value. They share the structures and the model of the water, whose errors aren't in that spread.", "in_another_continuum": {"ωB97M-V in C-PCM": 8.2}}], "free_energy's_parts_kJ_per_mol": {"ωB97M-V energy in a vacuum": -112.7, "ωB97M-V SMD solvation": 53.8, "B3LYP-D4 nuclear motion, with spin and symmetry": 24.5, "total with no outer waters": -34.4, "ωB97M-V change to the model with outer waters": 13.1, "total with 12 outer waters": -21.3}, "species": [{"species": "[Ti(H₂O)₆]³⁺", "spin": "doublet", "spins_tried": ["doublet"], "ωB97M-V_⟨S²⟩": 0.751, "coordination_number": 6, "shape": "octahedral", "bonds_to_the_centre": [{"donor": "H₂O", "B3LYP-D4_lengths_Å": [2.049, 2.05, 2.05, 2.051, 2.058, 2.061], "ωB97M-V_bond_orders": [0.42, 0.42, 0.42, 0.42, 0.42, 0.42]}], "ωB97M-V_charges_e": {"Ti": 1.53, "H₂O, on average": 0.25}, "ωB97M-V_spin_on_the_centre": 0.99, "most_positive_proton": {"on": "O", "ωB97M-V_charge_e": 0.458, "B3LYP-D4_bond_length_Å": 0.973}, "ωB97M-V_levels_eV": {"highest filled": -10.042, "lowest empty": -0.329}, "ωB97M-V_dipole_D": 1.3, "ωB97M-V_SMD_solvation_energy_kJ_per_mol": -1933.4, "B3LYP-D4_zero_point_energy_kJ_per_mol": 383.9, "symmetry_number": 24, "searched": {"relaxations by the learned potential": 396, "constitutions ranked by DFT": 10, "forms that DFT began to relax": 12}, "other_forms": [{"form": "[Ti(H₂O)₇]³⁺", "spin": "doublet", "shape": "capped trigonal prismatic", "donors": {"H₂O": 7}, "free_energy_above_it_with_no_outer_waters_kJ_per_mol": {"ωB97M-V": 19.2, "PBE0-D3(BJ)": 24.2, "r²SCAN-D4": 16.5, "LC-ωPBE-D3(BJ)": 26.6}}], "forms_compared_with_outer_waters": {"about": "Each is from its own search, and as DFT left it. Their free energies are by ωB97M-V and the learned potential's vibrations, and are unsure by about 10 kJ/mol. ", "forms": [{"form": "[Ti(H₂O)₆]³⁺", "spin": "doublet", "shape": "octahedral", "donors": {"H₂O": 6}, "free_energy_kJ_per_mol": 0}, {"form": "[Ti(H₂O)₇]³⁺", "spin": "doublet", "shape": "capped trigonal prismatic", "donors": {"H₂O": 7}, "free_energy_kJ_per_mol": 13}]}, "its_clusters_with_outer_waters": [{"hydrogen_bonds_given_to_the_outer_waters": 11, "hydrogen_bonds_taken_from_them": 0, "ωB97M-V_charge_on_them_e": 0.97, "B3LYP-D4_bonds_to_the_centre_Å": {"H₂O": [2.027, 2.053, 2.065, 2.067, 2.072, 2.082]}, "ωB97M-V_chemical_potential_less_that_with_no_outer_waters_kJ_per_mol": -77.7}, {"hydrogen_bonds_given_to_the_outer_waters": 12, "hydrogen_bonds_taken_from_them": 2, "ωB97M-V_charge_on_them_e": 0.96, "B3LYP-D4_bonds_to_the_centre_Å": {"H₂O": [2.046, 2.059, 2.069, 2.07, 2.08, 2.103]}, "ωB97M-V_chemical_potential_less_that_with_no_outer_waters_kJ_per_mol": -73.4}]}, {"species": "NH₂OH", "spin": "singlet", "the_ligands'_movable_protons_are_on": {"O on N": 1}, "most_positive_proton": {"on": "O", "ωB97M-V_charge_e": 0.421, "B3LYP-D4_bond_length_Å": 0.969}, "ωB97M-V_most_negative_donor's_charge_e": -0.55, "ωB97M-V_levels_eV": {"highest filled": -10.035, "lowest empty": 1.509}, "ωB97M-V_dipole_D": 0.78, "ωB97M-V_SMD_solvation_energy_kJ_per_mol": -21.9, "B3LYP-D4_zero_point_energy_kJ_per_mol": 104.1, "symmetry_number": 1, "searched": {"relaxations by the learned potential": 132, "constitutions ranked by DFT": 2, "forms that DFT began to relax": 3}, "its_clusters_with_outer_waters": [{"hydrogen_bonds_given_to_the_outer_waters": 2, "hydrogen_bonds_taken_from_them": 2, "ωB97M-V_charge_on_them_e": -0.06, "ωB97M-V_chemical_potential_less_that_with_no_outer_waters_kJ_per_mol": 6.5}, {"hydrogen_bonds_given_to_the_outer_waters": 2, "hydrogen_bonds_taken_from_them": 2, "ωB97M-V_charge_on_them_e": -0.05, "ωB97M-V_chemical_potential_less_that_with_no_outer_waters_kJ_per_mol": 9.8}, {"hydrogen_bonds_given_to_the_outer_waters": 1, "hydrogen_bonds_taken_from_them": 2, "ωB97M-V_charge_on_them_e": -0.06, "ωB97M-V_chemical_potential_less_that_with_no_outer_waters_kJ_per_mol": 15.2}]}, {"species": "[Ti(NH₂OH)(H₂O)₅]³⁺", "spin": "doublet", "spins_tried": ["doublet"], "ωB97M-V_⟨S²⟩": 0.752, "coordination_number": 6, "shape": "octahedral", "opposite_each_other": ["H₂O and H₂O", "H₂O and H₂O", "H₂O and O on N of NH₂OH"], "bonds_to_the_centre": [{"donor": "O on N of NH₂OH", "B3LYP-D4_lengths_Å": [1.918], "ωB97M-V_bond_orders": [0.73]}, {"donor": "H₂O", "B3LYP-D4_lengths_Å": [2.059, 2.079, 2.083, 2.115, 2.116], "ωB97M-V_bond_orders": [0.41, 0.38, 0.38, 0.35, 0.34]}], "ωB97M-V_charges_e": {"Ti": 1.46, "NH₂OH": 0.43, "H₂O, on average": 0.22}, "ωB97M-V_spin_on_the_centre": 1.0, "the_ligands'_movable_protons_are_on": {"amine N": 1}, "most_positive_proton": {"on": "O", "ωB97M-V_charge_e": 0.452, "B3LYP-D4_bond_length_Å": 0.972}, "ωB97M-V_levels_eV": {"highest filled": -9.622, "lowest empty": 0.043}, "ωB97M-V_dipole_D": 5.99, "ωB97M-V_SMD_solvation_energy_kJ_per_mol": -1870.7, "B3LYP-D4_zero_point_energy_kJ_per_mol": 440.1, "symmetry_number": 4, "searched": {"relaxations by the learned potential": 176, "constitutions ranked by DFT": 15, "forms that DFT began to relax": 9}, "other_forms": [{"form": "[Ti(NH₂OH)(H₂O)₆]³⁺", "spin": "doublet", "shape": "capped trigonal prismatic", "donors": {"O on N of NH₂OH": 1, "H₂O": 6}, "the_ligands'_movable_protons_are_on": {"amine N": 1}, "free_energy_above_it_with_no_outer_waters_kJ_per_mol": {"ωB97M-V": 21.2, "PBE0-D3(BJ)": 26.7, "r²SCAN-D4": 18.5, "LC-ωPBE-D3(BJ)": 29.8}}], "B3LYP-D4_harmonic_wavenumbers_cm⁻¹": "38 87 106 108 129 139 148 149 168 170 175 184 196 200 217 230 233 247 280 288 293 343 359 389 418 429 436 476 552 588 590 623 631 1134 1208 1210 1528 1570 1571 1575 1576 1577 1579 1583 3306 3402 3442 3724 3731 3731 3732 3736 3797 3809 3810 3811 3814", "B3LYP-D4_atoms_Å": "Ti 0.000 0.000 0.000; N -2.985 -0.006 0.149; O -1.807 0.601 -0.223; H -3.562 -0.207 -0.685; H -3.524 0.615 0.775; O 0.790 1.655 -0.937; O 1.903 -0.850 0.363; O -0.858 -1.681 0.958; O 0.318 0.932 1.835; O 0.113 -1.057 -1.786; H 0.600 -0.737 -2.565; H 0.347 0.445 2.676; H 1.012 1.728 -1.880; H 2.273 -0.887 1.261; H -0.748 -1.815 1.915; H -2.795 -0.898 0.645; H -0.816 -2.561 0.544; H 2.196 -1.651 -0.103; H 0.877 1.720 1.938; H 1.039 2.487 -0.501; H 0.101 -2.028 -1.828", "forms_compared_with_outer_waters": {"about": "Each is from its own search, and as DFT left it. Their free energies are by ωB97M-V and the learned potential's vibrations, and are unsure by about 10 kJ/mol. ", "forms": [{"form": "[Ti(NH₂OH)(H₂O)₅]³⁺", "spin": "doublet", "shape": "octahedral", "donors": {"O on N of NH₂OH": 1, "H₂O": 5}, "the_ligands'_movable_protons_are_on": {"amine N": 1}, "free_energy_kJ_per_mol": 0}, {"form": "[Ti(NH₂OH)(H₂O)₆]³⁺", "spin": "doublet", "shape": "pentagonal bipyramidal", "donors": {"O on N of NH₂OH": 1, "H₂O": 6}, "the_ligands'_movable_protons_are_on": {"amine N": 1}, "free_energy_kJ_per_mol": 14}]}, "its_clusters_with_outer_waters": [{"hydrogen_bonds_given_to_the_outer_waters": 10, "hydrogen_bonds_taken_from_them": 2, "ωB97M-V_charge_on_them_e": 0.73, "B3LYP-D4_bonds_to_the_centre_Å": {"O on N of NH₂OH": [1.974], "H₂O": [2.054, 2.071, 2.077, 2.091, 2.093]}, "ωB97M-V_chemical_potential_less_that_with_no_outer_waters_kJ_per_mol": -61.0}], "the_first_cluster's_B3LYP-D4_atoms_Å": "Ti 0.000 0.000 0.000; N -2.640 1.107 0.896; O -1.423 1.340 0.277; H -2.749 0.092 1.076; H -3.410 1.448 0.266; O 1.274 1.487 -0.618; O 1.389 -1.526 -0.350; O -1.384 -1.395 0.672; O 0.840 0.218 1.880; O -0.493 -0.299 -2.010; H -0.132 0.360 -2.649; H 0.998 -0.539 2.508; H 1.256 1.863 -1.529; H 2.086 -1.823 0.310; H -1.254 -1.988 1.455; H -2.685 1.609 1.795; H -1.978 -1.883 0.019; H 1.717 -1.707 -1.243; H 1.623 0.823 1.926; H 2.025 1.809 -0.061; H -0.492 -1.221 -2.407; O 2.972 1.817 1.405; H 3.250 2.617 1.874; H 3.749 1.194 1.409; O 0.404 2.015 -3.101; H 0.697 2.365 -3.956; H -0.370 2.559 -2.815; O -4.955 -4.214 -0.366; H -5.191 -4.146 0.573; H -4.748 -5.153 -0.497; O 1.291 -1.909 3.429; H 0.454 -2.425 3.325; H 1.446 -1.814 4.381; O -1.077 -3.085 2.776; H -1.042 -4.016 2.502; H -1.798 -3.037 3.424; O -4.221 2.093 -1.172; H -5.054 2.589 -1.168; H -3.530 2.698 -1.522; O -0.774 -2.784 -2.841; H -0.086 -3.386 -2.518; H -1.545 -2.921 -2.240; O -2.895 -2.562 -1.119; H -3.282 -1.773 -1.575; H -3.640 -3.148 -0.845; O 3.142 -2.239 1.478; H 3.506 -3.135 1.409; H 2.564 -2.235 2.282; O -1.722 3.173 -1.785; H -1.546 4.083 -1.501; H -1.522 2.611 -0.998; O 4.881 -0.080 1.437; H 5.405 -0.140 0.623; H 4.323 -0.893 1.445; O -3.363 -0.242 -2.450; H -3.797 0.529 -2.025; H -2.407 -0.080 -2.330"}], "run_times": ["a search by a learned potential (OrbMol-v2, with a cheap continuum), with single points by B3LYP-D4 in C-PCM water in PySCF, 4 runs (3 to 22 atoms): 18 to 247 s each on 8 vCPUs (AMD EPYC).", "relaxation of the likeliest forms by B3LYP-D4 in C-PCM water, in PySCF, 3 runs (22 to 24 atoms): 957 to 1,634 s each on 8 vCPUs (AMD EPYC, Intel Xeon).", "a search by a learned potential (OrbMol-v2, with a cheap continuum), with single points and forces by B3LYP-D4 in C-PCM water in PySCF, 2 runs (22 to 24 atoms): 231 to 516 s each on 8 vCPUs (AMD EPYC).", "relaxation of the likeliest forms by B3LYP-D4 in C-PCM water, in PySCF, 2 runs (3 to 5 atoms): 17 to 33 s each on 4 vCPUs (AMD EPYC).", "vibrations by B3LYP-D4 in C-PCM water, in PySCF, 2 runs (3 to 5 atoms): 5 to 11 s each on 4 vCPUs (AMD EPYC).", "def2-TZVPD single points in PySCF, in four functionals in SMD water, and in ωB97M-V also in C-PCM and a vacuum, 11 runs (3 to 24 atoms): 11 to 973 s each on 4 vCPUs (AMD EPYC, Intel Xeon).", "vibrations by B3LYP-D4 in C-PCM water, in PySCF, 4 runs (19 to 24 atoms): 413 to 955 s each on 16 vCPUs (AMD EPYC).", "a search of outer waters by a learned potential (OrbMol-v2, with a cheap continuum), 9 runs (41 to 60 atoms): 557 to 1,541 s each on 32 vCPUs (AMD EPYC, Intel Xeon).", "relaxation with outer waters by B3LYP-D4 in C-PCM water, in PySCF, 13 runs (41 to 58 atoms): 406 to 2,555 s each on 16 vCPUs (AMD EPYC, Intel Xeon).", "a search of outer waters by a learned potential (OrbMol-v2, with a cheap continuum), with a closed-shell stand-in for the centre, 6 runs (55 to 60 atoms): 902 to 2,391 s each on 32 vCPUs (AMD EPYC, Intel Xeon).", "def2-TZVPD single points in PySCF, in three functionals in SMD water, 2 runs (55 atoms): 1,818 to 2,302 s each on 16 vCPUs (AMD EPYC, Intel Xeon).", "def2-TZVPD single points in PySCF, in three functionals in SMD water, 4 runs (57 to 60 atoms): 928 to 1,221 s each on 32 vCPUs (AMD EPYC, Intel Xeon).", "vibrations with outer waters by B3LYP-D4 in C-PCM water, in PySCF, 13 runs (41 to 57 atoms): 809 to 2,152 s each on 32 vCPUs (AMD EPYC, Intel Xeon).", "def2-TZVPD single points in PySCF, in three functionals in SMD water, 3 runs (41 atoms): 702 to 901 s each on 8 vCPUs (AMD EPYC, Intel Xeon).", "relaxation with outer waters by B3LYP-D4 in C-PCM water, in PySCF, 2 runs (60 atoms): 1,341 to 1,926 s each on 32 vCPUs (AMD EPYC, Intel Xeon)."]}